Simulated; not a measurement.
{"formula": "KAgCO3", "space_group": "Pcca", "property": "large polarons", "method": {"name": "r²SCAN, by Fröhlich's model and Feynman's solution of it, from the band masses, the Born charges and the vibrations at Γ", "program": "dft", "known_error": "In our tests on six simple semiconductors and halides, the electrons' coupling lay within 20% of the value that follows from measurements in five (listed by Devreese, arXiv:cond-mat/0004497) and was half of it in CuCl (whose measured phonon we took from memory), and holes, edges of d or f bands and compounds of Pb, Bi or Po weren't tested."}, "notes": ["Masses are in electron masses, at the polar phonons' energy from each band edge, and α is the Fröhlich coupling. The model leaves out short-range forces, which can trap a carrier whatever its α.", "Here k is in the reciprocal vectors of the cell that is given.", "The remaining notes are on the crystal's structure and ground state.", "r²SCAN puts Cu's and Ag's filled d levels too high, so such a compound's gap is typically 0.8 to 1.5 eV too narrow, and can close."], "caution": "Some of these results are doubtful; see the notes after them.", "structure": {"cell": {"a": 5.687, "b": 10.29, "c": 5.882}, "sites": [["K", "4c", 0, 0.3615, 0.25], ["Ag", "4d", 0.25, 0, 0.1351], ["C", "4c", 0, 0.7453, 0.25], ["O", "4c", 0, 0.6216, 0.25], ["O", "8f", 0.1429, 0.1944, 0.6149]], "relaxed_in": "r²SCAN", "starting_structure": "a calculated one from the Materials Cloud three-dimensional crystals database, as copied in the data set Massive Atomic Diversity"}, "values": {"electron_frohlich_coupling": 4.22, "electron_polaron_binding_meV": 167, "electron_polaron_mass_m_e": 5.8, "hole_frohlich_coupling": 6.65, "hole_polaron_binding_meV": null, "hole_polaron_mass_m_e": null, "mean_longitudinal_polar_phonon_meV": 38}, "ground_state": {"method": "r²SCAN", "program": "dft", "energy_above_hull_meV_per_atom": 0, "magnetic_order": "none"}, "notes_on_the_results": {"notes": ["ε∞ is 3.27 and ε₀ is 6.14, and 1/ε∞ − 1/ε₀, as a mean over directions, is 0.143. The longitudinal polar modes that screen most lie between 20 and 184 meV. One mean stands for them only roughly.", "Electrons, at Γ: the conductivity mass is 1.9, and α uses ⟨√m⟩² = 2.0. Summed over the polar modes, α is 4.22, and with a mean phonon of 37 meV the length √(ħ/2mω) is 7.1 Å. The polaron is bound by 167 meV, and its mass is 5.8.", "Holes, at a point near k = (0.03, 0.5, 0.1): the conductivity mass is 4.3, and α uses ⟨√m⟩² = 5.0. Summed over the polar modes, α is 6.65, and with a mean phonon of 37 meV the length √(ħ/2mω) is 4.6 Å. The polaron is bound by 281 meV, and its mass is 100. With the band's anisotropy, the coupling is taken to add to the polaron's mass as α = 7.60 would in a round band. By direction and band, the masses run from about 2.3 to 11 or more, so one mass stands for them only roughly. The polaron's binding and mass count as no value, since so strongly coupled a carrier may well trap itself and hop, which a large polaron's model doesn't describe."]}, "run_times": {"this_property": ["r²SCAN DFPT Γ-point phonons, permittivity and Born charges with their ground state (24 atoms, 48 k-points, further k-points of its own for the field's response): 1.7 min on 16 vCPUs (Intel Xeon).", "r²SCAN single point with band energies, 2 runs (24 atoms, 36 k-points): 18 s (bands at 56 k-points) and 31 s (bands at 197 k-points) on 16 vCPUs (Intel Xeon).", "r²SCAN single point with band energies (24 atoms, 36 k-points, bands at 1 k-point): 21 s on 4 vCPUs (Intel Xeon).", "Together these used 42 vCPU-minutes."]}}